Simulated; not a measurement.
{"formula": "Ge(SeO3)2", "space_group": "Pa-3", "property": "point defect", "of": {"defect": "O vacancy"}, "method": {"name": "HSE06 supercell at one k-point, with the atoms held where r²SCAN left them after a search in PBEsol, and corrected for its size", "program": "VASP 6.6.1, with our DFT code for the band gap and the permittivities, and pydefect 0.10.1 for the correction", "known_error": "Seven anion vacancies' levels were 0.5 eV from measured ones on average."}, "notes": ["The remaining notes are on the crystal's structure and ground state.", "The gap in r²SCAN is typically 20 to 30% too narrow, by our tests."], "caution": "Some of these results are doubtful; see the notes after them.", "structure": {"cell": {"a": 7.799}, "sites": [["Ge", "4a", 0, 0, 0], ["Se", "8c", 0.3297, 0.3297, 0.3297], ["O", "24d", 0.0279, 0.7384, 0.4699]], "relaxed_in": "r²SCAN", "starting_structure": "a calculated one from the Materials Project"}, "values": {"host_band_gap_eV": 5.09, "stable_charges": [2, 1, 0, -1, -2], "transition_levels": [{"charges": "+2/+1", "above_valence_band_eV": 1.34, "below_conduction_band_eV": 3.75}, {"charges": "+1/0", "above_valence_band_eV": 2.56, "below_conduction_band_eV": 2.53}, {"charges": "0/-1", "above_valence_band_eV": 4.74, "below_conduction_band_eV": 0.35}, {"charges": "-1/-2", "above_valence_band_eV": 4.75, "below_conduction_band_eV": 0.34}]}, "ground_state": {"method": "r²SCAN", "program": "our DFT code", "energy_above_hull_meV_per_atom": 5, "magnetic_order": "none"}, "notes_on_the_results": {"notes": ["Charges from +2 to −2 were calculated, in a supercell of 72 atoms whose images lie 11.0 Å apart. There, at one mean-value k-point, away from Γ, VASP relaxed 13 defect structures with PBEsol, and then, with r²SCAN, the best at each charge that the defect held. A relaxation stops, often at its first step in the second functional, once it is predicted to gain under 4 meV more in the first or 8 meV in the second, and that gain is counted. One that runs out of steps may have up to 50 meV left. The size correction (after Kumagai and Oba) uses a static permittivity of 7.7.", "VASP then ran HSE06 on five of the defect's structures and on the perfect cell, with the atoms held. Those are the states that were stable in r²SCAN or might become so, and the hybrid hasn't tested any other charge. The valence-band top is the perfect cell's highest level, moved by r²SCAN's step from its k-point to the true top, and the gap of 5.1 eV is HSE06's by our DFT code.", "As the Fermi level rises through the gap, the defect's charge goes from +2 to +1, then 0, then −1, then −2. (+2/+1) lies 1.34 eV above the valence-band top and 3.75 eV below the conduction-band bottom. (+1/0) lies 2.56 eV above the valence-band top and 2.53 eV below the conduction-band bottom. (0/−1) lies 4.74 eV above the valence-band top and 0.35 eV below the conduction-band bottom. (−1/−2) lies 4.75 eV above the valence-band top and 0.34 eV below the conduction-band bottom.", "Counting from the valence-band top, the study from r²SCAN's energies, in the same gap, has (+2/+1) at 1.42 eV; (+1/0) at 2.50 eV; (0/−1) at 4.67 eV; (−1/−2) at 4.76 eV.", "At a charge of +2, its nearest Se (at first 1.71 Å away) moves about 0.85 Å outwards, and its nearest Ge (at first 1.89 Å away) moves about 0.15 Å outwards. At a charge of +1, with one unpaired electron and 61% of the atoms' spin on one Se, its nearest Se (at first 1.71 Å away) moves about 0.15 Å outwards, and its nearest Ge (at first 1.89 Å away) moves about 0.2 Å outwards. At a charge of 0, its nearest Se (at first 1.71 Å away) moves about 0.1 Å inwards, and its nearest Ge (at first 1.89 Å away) moves about 0.15 Å inwards. At a charge of −1, with one unpaired electron and 56% of the atoms' spin on one Ge and one Se, its nearest Se (at first 1.71 Å away) moves by under 0.05 Å on average, and its nearest Ge (at first 1.89 Å away) moves about 0.15 Å inwards. At a charge of −2, its nearest Se (at first 1.71 Å away) moves about 0.3 Å inwards, and its nearest Ge (at first 1.89 Å away) moves about 0.2 Å inwards.", "The charge −1 is stable by only 0.01 eV, which is within this method's error, so it may not be stable at all. HSE06 often makes so wide a gap too narrow, by a few tenths of an eV or, in the widest, by over 2 eV, so levels may lie further from one edge or both than is given, and one just inside the true gap may be missed.", "The remaining notes are on the crystal's structure and ground state.", "The crystal lies 5 meV per atom above another structure of this formula, one from the Materials Project in space group P2_1/c."]}, "run_times": {"this_property": ["Our DFT code, r²SCAN single point (36 atoms, 3×3×3 k-mesh): 11 s on 4 vCPUs (AMD EPYC).", "Our DFT code, HSE06 single point with band energies (36 atoms, 3×3×3 k-mesh, bands at 1 k-point): 56 s on 16 vCPUs (AMD EPYC).", "Our DFT code, r²SCAN single point with band energies (36 atoms, 54 k-points, bands at 4 k-points): 21 s on 4 vCPUs (AMD EPYC).", "Our DFT code, r²SCAN DFPT Γ-point phonons, permittivity and Born charges with their ground state (36 atoms, 3×3×3 k-mesh, further k-points of its own for the field's response): 76 s on 16 vCPUs (AMD EPYC).", "pydefect, finite-size charge corrections, 18 runs: 2 to 3 s each on 4 vCPUs, summing to 42 s.", "Its runs, timed or not, include those on the perfect crystal, and the semilocal search for the defect's structures."]}}